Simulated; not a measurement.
{"formula": "PrAlO3", "space_group": "R-3c", "property": "the elastic constants, and the bulk, shear and Young's moduli", "method": {"name": "small strains, starting from the crystal as relaxed in PBE+D3", "program": "our DFT code", "run_in": "PBE+D3", "as_run": ["Our DFT code strained the relaxed crystal, in PBE+D3."], "in_general": "The cell is strained slightly along each independent direction, its atoms are relaxed, and the elastic constants are read from the stresses, in the ground state's own method and magnetic order. The moduli are Hill's means for a dense polycrystal at 0 K. They say how a perfect crystal gives at first, and nothing of when it yields or breaks. Our DFT code, VASP or ABINIT gives the forces and stresses, and our own scripts fit the constants to them. Outside our DFT code they also relax the atoms, and they correct VASP's stress for its cutoff.", "caveats": ["Our PAW files hold the 4f electrons of Pr in the core, as those of a trivalent ion, so its 4f moments and levels are left out unless a method treats that shell by name."]}, "notes": ["Our DFT code strained the relaxed crystal, in PBE+D3."], "structure": {"cell": {"a": 5.365, "c": 12.997}, "sites": [["Pr", "6a", 0, 0, 0.25], ["Al", "6b", 0, 0, 0], ["O", "18e", 0.455, 0, 0.25]], "relaxed_in": "PBE+D3", "starting_structure": "a calculated one from the Materials Project"}, "values": {"bulk_modulus_in_GPa": 192, "shear_modulus_in_GPa": 117, "Young's_modulus_in_GPa": 292}, "notes_on_the_results": {"notes": ["Elastic constants in GPa (atoms relaxed under strains of about 1%, x along a and y in the plane of a and b): C₁₁ = 349, C₁₂ = 130, C₁₃ = 93.5, C₃₃ = 401, C₄₄ = 121, C₁₄ = 34.3.", "A polycrystal, by Hill's mean: bulk modulus 192 GPa, shear modulus 117 GPa, Young's modulus 292 GPa, Poisson's ratio 0.25."]}, "run_times": {"this_calculation": ["Our DFT code, PBE+D3 relaxation in a fixed cell for the elastic constants, 5 runs (10 atoms, 6×6×6 k-mesh): from 2 s (1 step) to 64 s (9 steps) on 4 vCPUs (AMD EPYC), summing to 2.2 min."]}}